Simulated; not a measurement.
{"formula": "AgCuHgSiS4", "space_group": "I-4", "property": "second-order optical susceptibility", "method": {"name": "r²SCAN perturbation theory to third order, for the electrons at low frequency with the ions held", "program": "The DFT code, with our own scripts for the figures over directions", "known_error": "The error of these figures isn't known, since our tests against measurement counted no such run."}, "notes": ["The response has local fields but no excitons, and keeps r²SCAN's own gap, which is about 0.6 eV on its k-mesh, though a mesh can miss the band edges.", "Copper's filled 3d levels lie too high in r²SCAN, which often makes the gap far too narrow, so the electrons' response may be several times too large.", "The values leave out spin–orbit coupling.", "The remaining notes are on the crystal's structure and ground state.", "r²SCAN puts Cu's and Ag's filled d levels too high, so such a compound's gap is typically 0.6 to 1.1 eV too narrow, and can close."], "caution": "Some of these results are doubtful; see the notes after them.", "values": {"powder_d_pm_per_V": null, "largest_d_with_pump_and_harmonic_polarised_alike_pm_per_V": null}, "structure": {"cell": {"a": 5.574, "c": 10.657}, "sites": [["Ag", "2a", 0, 0, 0], ["Cu", "2b", 0, 0, 0.5], ["Hg", "2c", 0, 0.5, 0.25], ["Si", "2d", 0, 0.5, 0.75], ["S", "8g", 0.197, 0.2662, 0.6277]], "relaxed_in": "r²SCAN", "starting_structure": "a calculated one from the Open Quantum Materials Database"}, "ground_state": {"method": "r²SCAN", "program": "dft", "energy_above_hull_meV_per_atom": 7, "magnetic_order": "none"}, "notes_on_the_results": {"notes": ["This run failed a check, so its figures are only in these notes, as calculated, and aren't given as values. In r²SCAN the least direct gap is only 0.62 eV, which is too small for us to rely on a response of third order.", "d = χ⁽²⁾/2 in pm/V, with x, y and z along a, b and c: d₁₄ = +27.7, d₃₁ = −13.6, and symmetry gives the rest.", "Kurtz and Perry's root mean square over orientations, as for a powder, is 26.0 pm/V. With the pump and its harmonic polarised alike, d reaches 35.6 pm/V, at θ = 55° from z and φ = −32° from x.", "The electrons' refractive index at low frequency is 2.893 for light polarised across c and 2.707 along it. Miller's ratio, the powder's d over the cube of the mean susceptibility of 7.02, is 0.075 pm/V. The run bounds its own numerical error at 0.26 pm/V in an entry of d."]}, "run_times": {"this_property": ["r²SCAN DFPT Raman tensors and χ⁽²⁾ with their ground state (8 atoms, 4×4×4 k-mesh, 8×8×8 k-mesh for the density and further k-points of its own for the field's response): 3.9 min on 16 vCPUs (AMD EPYC)."]}}